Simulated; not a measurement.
{"formula": "Al2Si2O7", "space_group": "C2/c", "property": "band gap", "method": {"name": "HSE06, without phonons or spin–orbit coupling, but for the values that name the coupling", "program": "dft"}, "values": {"band_gap_eV": 7.19, "gap_type": "direct", "valence_top_at": "Γ", "conduction_bottom_at": "Γ", "least_direct_gap_eV": 7.19, "band_gap_with_spin_orbit_eV": 7.19}, "structure": {"cell": {"a": 6.91, "b": 7.656, "c": 9.4, "beta": 111.5}, "sites": [["Al", "8f", 0.1754, 0.0743, 0.4782], ["Si", "8f", 0.2386, 0.2533, 0.7953], ["O", "4e", 0, 0.6817, 0.25], ["O", "8f", 0.1078, 0.0901, 0.1055], ["O", "8f", 0.2144, 0.4209, 0.106], ["O", "8f", 0.2192, 0.2685, 0.366]], "relaxed_in": "r²SCAN", "starting_structure": "a calculated one from the Materials Project"}, "ground_state": {"method": "r²SCAN", "program": "dft", "energy_above_hull_meV_per_atom": 8, "band_gap_eV": 6.07, "magnetic_order": "none"}, "notes_on_the_results": {"notes": ["Spin–orbit coupling doesn't change the gap in r²SCAN on this structure, and so is taken not to change HSE06's."], "on_the_method": {"known_error": "In our tests on 19 crystals other than halides to which it gave over 6 eV, HSE06 missed the measured gap, mostly an edge of absorption, by 0.65 eV on average, and was usually too narrow."}}, "run_times": {"this_property": ["HSE06 single point (22 atoms, 30 k-points): 18 s on 16 vCPUs (AMD EPYC).", "r²SCAN+SOC single point with band energies (22 atoms, 45 k-points, with a search for the band edges): 2.2 min on 16 vCPUs (AMD EPYC).", "Together these used 40 vCPU-minutes.", "Of these, the runs added for a study of the band edges with spin–orbit coupling used 35 vCPU-minutes."]}}